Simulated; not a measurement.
{"formula": "Mg3ZnO4", "space_group": "Cmmm", "property": "point defect", "of": {"defect": "F on O's site", "site": ["O", "4h", 0.2452, 0, 0.5]}, "method": {"name": "HSE06 supercell at one k-point, with the atoms held where r²SCAN left them after a search in PBEsol, and corrected for its size", "program": "VASP 6.6.1, with our DFT code for the band gap and the permittivities, and pydefect 0.10.1 for the correction"}, "notes": ["Charges from +1 to −1 were calculated, in a supercell of 96 atoms whose images lie 10.3 Å apart. There, at one mean-value k-point, away from Γ, VASP relaxed twelve defect structures with PBEsol, and then, with r²SCAN, the best at each charge that the defect held. A relaxation stops, often at its first step in the second functional, once it is predicted to gain under 4 meV more in the first or 8 meV in the second, and that gain is counted. One that runs out of steps may have up to 50 meV left. The size correction (after Kumagai and Oba) uses a static permittivity of 12.0 to 12.8 by axis. Of two sites it is on the one that is lowest at a charge of +1, by 0.08 eV in PBEsol. Its other charges were started only there, and on another site its levels may differ.", "Only the nearest neighbours are listed, so longer bonds may be left out.", "The remaining notes are on the crystal's structure and ground state.", "The gap in r²SCAN is typically 20 to 30% too narrow, by our tests."], "caution": "Some of these results are doubtful; see the notes after them.", "values": {"host_band_gap_eV": 5.29, "stable_charges": [1, 0], "further_charges_may_be_stable": true, "transition_levels": [{"charges": "+1/0", "above_valence_band_eV": null, "below_conduction_band_eV": null}]}, "structure": {"cell": {"a": 5.965, "b": 8.44, "c": 2.987}, "sites": [["Mg", "2a", 0, 0, 0], ["Mg", "4f", 0.25, 0.25, 0.5], ["Zn", "2b", 0.5, 0, 0], ["O", "4h", 0.2452, 0, 0.5], ["O", "4i", 0, 0.2473, 0]], "relaxed_in": "r²SCAN", "starting_structure": "a calculated one from the Alexandria database"}, "ground_state": {"method": "r²SCAN", "program": "our DFT code", "energy_above_hull_meV_per_atom": 24, "magnetic_order": "none"}, "notes_on_the_results": {"notes": ["VASP then ran HSE06 on three of the defect's structures and on the perfect cell, with the atoms held. Those are the states that were stable in r²SCAN or might become so, and the hybrid hasn't tested any other charge. The valence-band top is the perfect cell's highest level, moved by r²SCAN's step from its k-point to the true top, and the gap of 5.3 eV is HSE06's by our DFT code.", "As the Fermi level rises through the gap, the defect's charge goes from +1 to 0. (+1/0) isn't settled: at a charge of 0, the search for a trapped electron found only one that has at most a quarter of its orbital on any one atom, and whose depth this method can't give. Such a carrier can still be a small polaron that one atom shares with its neighbours. By r²SCAN or r²SCAN+rVV10, with the self-interaction taken out, most that we examined had over two thirds of their orbital on seven atoms. It isn't known whether the defect can turn negative.", "Counting from the valence-band top, the study from r²SCAN's energies, in the same gap, has (+1/0) not settled.", "At a charge of +1, it has 4 Mg at 2.09 to 2.21 Å and 2 Zn at 2.37 Å, where O had 4 Mg at 2.10 Å and 2 Zn at 2.13 Å.", "In HSE06 some of the charge is in a band at a charge of 0, so that state is left out.", "At a charge of −1 the extra electrons spread widely from each of the search's usual starting structures that settled in PBEsol, whose conduction band lies too low. So four distorted starting structures were relaxed again at a k-point where that band lies 1.10 eV higher. The lowest structure that kept those electrons localised was relaxed in r²SCAN at the usual k-point, and kept them there too.", "These further numbers aren't settled. A state at a charge of 0 isn't counted, since some of the charge is in a band. If it is counted, then by HSE06's own states, at +1, 0 and −1, (+1/0) lies 0.25 eV inside the conduction band. The energy of an electron in a wide orbital depends on the cell. At its one k-point, the perfect crystal's lowest empty level lies 0.69 eV above the conduction-band bottom, and the electron gains up to 0.14 eV by exchange with itself.", "HSE06 often makes so wide a gap too narrow, by a few tenths of an eV or, in the widest, by over 2 eV, so levels may lie further from one edge or both than is given, and one just inside the true gap may be missed.", "Another form of this crystal is 1 meV per atom lower, so this one may be unstable to a distortion that this supercell can't hold."], "on_the_method": {"known_error": "Twenty donors' levels were 0.13 eV from measured ones on average, but the eight deeper than 0.1 eV were 0.3 off and the worst 1.2."}}, "run_times": {"this_property": ["Our DFT code, r²SCAN single point (8 atoms, 120 k-points): 3 s on 4 vCPUs (AMD EPYC).", "Our DFT code, HSE06 single point with band energies (8 atoms, 105 k-points, bands at 4 k-points): 17 s on 16 vCPUs (Intel Xeon).", "Our DFT code, r²SCAN single point with band energies (8 atoms, 250 k-points, bands at 4 k-points): 4 s on 4 vCPUs (AMD EPYC).", "Our DFT code, r²SCAN DFPT Γ-point phonons, permittivity and Born charges with their ground state (8 atoms, 120 k-points, further k-points of its own for the field's response): 10 s on 16 vCPUs (AMD EPYC).", "pydefect, finite-size charge corrections, 17 runs: 2 to 3 s each on 4 vCPUs (AMD EPYC), summing to 44 s.", "Its runs, timed or not, include those on the perfect crystal, and the semilocal search for the defect's structures."]}}